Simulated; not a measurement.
{"formula": "FeRh8", "space_group": "I4/mmm", "property": "plasma frequency and Fermi velocity", "method": {"name": "r²SCAN", "program": "The DFT code and BoltzTraP2 26.3.1", "known_error": "In our tests on 28 metals, its plasma frequencies missed the measured ones by 13% in the median and were mostly too high, most of all in the magnets Fe and FeSn, at 1.7 and 2.6 times the measured."}, "notes": ["BoltzTraP2 interpolated the bands from 7650 irreducible k-points. The sums over the Fermi surface are at 300 K, without spin–orbit coupling. The plasma frequency is Drude's, unscreened. All electrons are taken to have one mean free path λ, which isn't calculated. Correlations that make electrons heavier are left out.", "These are the figures of the magnetic order that is given, and can change much with that order.", "The remaining notes are on the crystal's structure and ground state.", "r²SCAN puts the magnetic metals Cr, Fe and Co too low in energy beside many of their compounds, so one that has been made can seem unstable, most of all where that element is among its competing phases.", "r²SCAN can give a metal moments that are too large, or that the real one lacks, and can choose the wrong order."], "structure": {"cell": {"a": 8.039, "c": 3.788}, "sites": [["Fe", "2a", 0, 0, 0], ["Rh", "8h", 0.3347, 0.3347, 0], ["Rh", "8i", 0.3323, 0, 0]], "relaxed_in": "r²SCAN", "starting_structure": "a calculated one from the Alexandria database"}, "values": {"plasma_frequency_eV": 4.97, "rms_fermi_velocity_1e5_m_per_s": 3.15, "resistivity_times_mean_free_path_1e-16_ohm_m2": 7.1, "lowest_plasma_frequency_eV": 4.85, "highest_plasma_frequency_eV": 5.2, "resistivity_times_mean_free_path_along_best_axis_1e-16_ohm_m2": 6.28, "resistivity_times_mean_free_path_along_worst_axis_1e-16_ohm_m2": 7.59, "spin_polarisation_of_current_percent": -10}, "ground_state": {"method": "r²SCAN", "program": "dft", "energy_above_hull_meV_per_atom": 35, "magnetic_order": "ferromagnetic"}, "notes_on_the_results": {"notes": ["The plasma frequency is 4.85 eV in the ab plane and 5.20 along c, with a root mean square of 4.97.", "The resistivity times λ is 7.59 × 10⁻¹⁶ Ω m² in the ab plane and 6.28 along c, with a harmonic mean of 7.10.", "The mean plasma frequency is 3.34 eV for the majority spin and 3.68 eV for the minority spin, which add in squares. In these sums the two spins have 0.76 and 0.54 states per eV and atom, with root-mean-square velocities of 2.76 and 3.63 × 10⁵ m/s. With one relaxation time, the current's spin polarisation is 10%, in favour of the minority spin."]}, "run_times": {"this_property": ["r²SCAN single point with band energies, 38 runs (9 atoms, 1,280 k-points, spin-polarised): from 13 s (bands at 78 k-points) to 45 s (bands at 390 k-points) on 16 vCPUs, summing to 15 min.", "BoltzTraP2, band interpolation and Boltzmann transport, 5 runs (9 atoms, 30 bands): from 11 s (430 irreducible k-points) to 65 s (2,730 irreducible k-points) on 4 vCPUs (Intel Xeon), summing to 2.0 min.", "BoltzTraP2, band interpolation and Boltzmann transport (9 atoms, 30 bands, 7,650 irreducible k-points): 4.9 min on 32 vCPUs (AMD EPYC).", "Together these used 6.7 vCPU-hours."]}}